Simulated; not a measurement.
{"formula": "SrPdAu4In", "space_group": "I-4m2", "property": "Bader charges", "method": {"name": "r²SCAN, with Bader's analysis of the density", "program": "our DFT code", "known_error": "In our tests on over 100 crystals, our DFT code's and VASP's mean charges of an element differed by 0.01 e in the median, and by about 0.3 e at most, in perchlorates, where our DFT code's match a calculation with all the electrons."}, "notes": ["A Bader charge is not an oxidation state: in a salt it's usually smaller, and in an alloy it also counts how the atoms share the space.", "Our own script averages the atoms' charges, and gives any maximum of the density on a bond between two like atoms of a non-metal or metalloid to those atoms.", "Electrons between the atoms, as in an electride, count as an atom's unless the density has a maximum there.", "The values leave out spin–orbit coupling."], "values": {"mean_charges_e": {"Sr": 1.47, "Pd": -0.19, "Au": -0.52, "In": 0.79}, "mean_basin_volumes_Å3": {"Sr": 17.2, "Pd": 18.1, "Au": 22.4, "In": 16.5}}, "structure": {"cell": {"a": 7.255, "c": 5.381}, "sites": [["Sr", "2a", 0, 0, 0], ["Pd", "2c", 0, 0.5, 0.25], ["Au", "8g", 0.305, 0.305, 0], ["In", "2d", 0, 0.5, 0.75]], "relaxed_in": "r²SCAN", "starting_structure": "a calculated one, made by putting other elements into a structure from the Materials Project or the Crystallography Open Database and relaxing it with the learned potential PET-OMat"}, "ground_state": {"method": "r²SCAN", "program": "our DFT code", "energy_above_hull_meV_per_atom": 0, "magnetic_order": "none"}, "run_times": {"this_property": ["Our DFT code, r²SCAN single point with Bader charges (7 atoms, 9×9×9 k-mesh): 30 s on 4 vCPUs (AMD EPYC)."]}}